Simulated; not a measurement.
{"formula": "C14H17BrCl2N2S", "space_group": "P-1", "property": "refractive index and optical absorption", "method": {"name": "r²SCAN+rVV10 by independent particles, moved to HSE06's gap, without excitons, local fields, phonons or spin–orbit coupling", "program": "dft", "known_error": "In our tests on three crystals of molecules or rare-gas atoms the refractive index was 6 to 9% too high, partly because their relaxed cells are denser than the measured ones."}, "notes": ["Local fields, which are strong in a molecule or a molecular ion, would lower the index most along its bonds, and can halve the birefringence.", "The onsets rest on HSE06's gap, which is too narrow in such crystals, and leave out excitons, which lower a real edge and so take back much of that error, or reverse it. In our two tests, that gap lay 0.3 and 0.4 eV above the measured edge of absorption.", "Coordinates of k are in the reciprocal axes of the conventional cell.", "The remaining notes are on the crystal's structure and ground state.", "In a crystal of molecules, the gap in r²SCAN+rVV10 was typically 35 to 45% narrower than by G₀W₀ in our tests."], "structure": {"cell": {"a": 8.658, "b": 9.304, "c": 11.606, "alpha": 103.27, "beta": 90.19, "gamma": 117.27}, "sites": [["C", "2i", -0.0034, 0.8131, 0.5532], ["C", "2i", 0.0146, 0.4376, 0.7224], ["C", "2i", 0.0464, 0.82, 0.4395], ["C", "2i", 0.0736, 0.3101, 0.6687], ["C", "2i", 0.0854, 0.5722, 0.8186], ["C", "2i", 0.1044, 0.9287, 0.6555], ["C", "2i", 0.16, 0.4105, 0.2405], ["C", "2i", 0.2087, 0.9517, 0.4323], ["C", "2i", 0.2355, 0.7343, 0.0252], ["C", "2i", 0.2562, 0.6522, 0.9], ["C", "2i", 0.2669, 0.0534, 0.6434], ["C", "2i", 0.3172, 0.5249, 0.9101], ["C", "2i", 0.3215, 0.068, 0.5326], ["C", "2i", 0.3953, 0.7873, 0.8475], ["H", "2i", 0.0152, 0.7609, 0.9035], ["H", "2i", 0.0823, 0.2488, 0.7365], ["H", "2i", 0.0632, 0.9264, 0.7434], ["H", "2i", 0.1326, 0.2838, 0.4405], ["H", "2i", 0.1326, 0.644, 0.0642], ["H", "2i", 0.2046, 0.3731, 0.6424], ["H", "2i", 0.2069, 0.8376, 0.0274], ["H", "2i", 0.2177, 0.4199, 0.9395], ["H", "2i", 0.2357, 0.2366, 0.1739], ["H", "2i", 0.3531, 0.4753, 0.8263], ["H", "2i", 0.3581, 0.7866, 0.0831], ["H", "2i", 0.3624, 0.3875, 0.306], ["H", "2i", 0.3585, 0.8836, 0.8417], ["H", "2i", 0.413, 0.7323, 0.758], ["H", "2i", 0.4342, 0.5873, 0.9756], ["H", "2i", 0.4448, 0.1701, 0.5238], ["H", "2i", 0.4796, 0.1515, 0.095], ["N", "2i", 0.0165, 0.3463, 0.1628], ["N", "2i", 0.2719, 0.3487, 0.2335], ["S", "2i", 0.1781, 0.5819, 0.346], ["Br", "1a", 0, 0, 0], ["Br", "1h", 0.5, 0.5, 0.5], ["Cl", "2i", 0.2733, 0.9763, 0.2938], ["Cl", "2i", 0.4031, 0.1993, 0.7702]], "relaxed_in": "r²SCAN+rVV10", "starting_structure": "a measured one from the Crystallography Open Database"}, "values": {"refractive_index_at_long_wavelengths": 1.76, "electronic_permittivity": 3.09, "refractive_index_at_589_nm": 1.8, "refractive_index_at_589_nm_by_polarisation": {"at 26° from b": 1.71, "at 18° from a": 1.78, "at 43° from c": 1.91}, "birefringence_at_long_wavelengths": 0.184, "birefringence_at_589_nm": 0.202, "abbe_number": 26, "onset_of_direct_absorption_at_1_per_μm_eV": 4.6, "onset_above_band_gap_eV": 0.02, "onset_of_direct_absorption_at_10_per_μm_eV": 4.74, "direct_absorption_at_589_nm_per_μm": 0, "efficiency_of_an_ideal_solar_cell_0.5_μm_thick_by_direct_absorption_percent": 0.0}, "ground_state": {"method": "r²SCAN+rVV10", "program": "dft", "energy_above_hull_meV_per_atom": 181, "magnetic_order": "none"}, "notes_on_the_results": {"notes": ["Every transition is moved up by 0.83 eV, which makes the least direct gap 4.60 eV, as in HSE06. The band gap in HSE06 is 4.58 eV, and without phonons nothing is absorbed between the two.", "The transition across r²SCAN+rVV10's least direct gap, at a point near k = (0.06, −0.42, 0.2), is weak: its Kane energy 2|p|²/m is 0.39 eV, as a mean over polarisations. The first transition at that point whose mean Kane energy is 1 eV or more lies 0.39 eV higher.", "Some polarisation reaches 1 per μm at 4.60 eV, and at 4.93 eV all of them do, a spread of 0.33 eV. The first polarisation lies at 34° from a and the last at 44° from a, 77° apart.", "Up to 12 eV, the mean ε₂, smoothed by 0.1 eV, has peaks of 1.7 at 4.9 eV, 4.1 at 5.6 eV and 3.3 at 11.3 eV."]}, "run_times": {"this_property": ["HSE06 single point with band energies (74 atoms, 8 k-points, bands at 5 k-points): 61 s on 32 vCPUs (Intel Xeon).", "r²SCAN+rVV10 single point with independent-particle optics (74 atoms, 24 k-points, 298 bands, k·p interpolation between the k-points): 82 s on 16 vCPUs (Intel Xeon).", "r²SCAN+rVV10 single point with independent-particle optics (74 atoms, 24 k-points, 1 k-point for the optics, 115 empty bands): 62 s on 16 vCPUs (Intel Xeon).", "Together these used 71 vCPU-minutes."]}}